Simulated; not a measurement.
{"formula": "PrRu4Sb12", "space_group": "Im-3", "property": "core-level shift in X-ray photoemission", "of": {"line": "Sb 3d", "reference": "antimony, in space group 166"}, "method": {"name": "r²SCAN without spin–orbit coupling, with a core electron lifted to the Fermi level on one atom in a supercell of 34 atoms, and the valence electrons relaxed (ΔSCF). Our own script subtracts the reference crystal's result", "program": "VASP 6.6.1", "known_error": "In our tests on 43 lines of metals it missed the measured shifts by 0.3 eV on average, and Pd's and Pt's in intermetallics were about 0.6 too high."}, "notes": ["A positive shift is a higher binding energy than the reference's. The initial-state part is from the level's depth in the ground state, and the screening part is positive where the hole is screened less well than in the reference. Satellites, vibrations and surfaces are left out.", "The level's depth is from the crystal's own cell, and the screening part from two runs of the supercell with the same settings, with the hole and without. There the hole's atom is a species of its own, and the others may have softer PAW files.", "The reference was calculated at its measured structure.", "The remaining notes are on the crystal's structure and ground state.", "Pr is calculated as trivalent, with its 4f electrons held in the core, so their moment and levels are left out. Its PAW file is pslibrary's, regenerated with an added f projector that was set by agreement with VASP.", "The ground state's values with spin–orbit coupling are our DFT code's without it, plus the changes that VASP finds in r²SCAN, since our DFT code can't add it with our PAW files that hold 4f electrons in the core."], "structure": {"cell": {"a": 9.334}, "sites": [["Pr", "2a", 0, 0, 0], ["Ru", "8c", 0.25, 0.25, 0.25], ["Sb", "24g", 0, 0.1579, 0.341]], "relaxed_in": "r²SCAN", "starting_structure": "a calculated one from the Open Quantum Materials Database"}, "values": {"binding_energy_from_the_fermi_level_eV": 527.27, "binding_energy_shift_eV": -0.93, "initial_state_part_eV": -0.99, "screening_part_eV": 0.06, "counted_from": "the Fermi level", "reference_counted_from": "the Fermi level"}, "ground_state": {"method": "r²SCAN", "program": "our DFT code", "energy_above_hull_meV_per_atom": 0, "magnetic_order_without_4f_moments": "none"}, "run_times": {"this_property": ["VASP, r²SCAN ground state with its core levels, 2 runs: 48 s (2 atoms, 3,584 k-points) and 5.1 min (17 atoms, 6×6×6 k-mesh) on 16 vCPUs (AMD EPYC).", "VASP, r²SCAN ΔSCF core-level binding energy from a ground state and a core-hole run, 2 runs: 2.2 min (32 atoms, 3×3×3 k-mesh) and 6.2 min (34 atoms, 32 k-points) on 16 vCPUs (AMD EPYC).", "Together these used 3.8 vCPU-hours.", "Its runs, timed or not, include those on its reference."]}}